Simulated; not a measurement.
{"subject": "Diffusion of one Zr adatom on Al(110)", "series": ["Adatoms on Al(110), in which the adatom changes", "Zr adatoms on metals' fcc (110) faces, in which the substrate's metal changes"], "substrate": "The cell has Al₈₄ and one adatom, in 11.28 × 11.97 Å at 90°, and is 24.0 Å high. It was cut from the fcc crystal (a = 3.990 Å in r²SCAN+rVV10), with close-packed rows along x, and its lowest 36 atoms are held. The clean slab was relaxed in each semilocal method, also from one random shake, which found nothing lower by over 0.02 eV. No other reconstruction was tried, whatever the real face does.", "method": {"r²SCAN+rVV10": "Plane-wave PAW in the DFT code, with a cutoff of 450 eV (the middle of a smooth one), 3 × 3 k-points centred on Γ, Gaussian smearing of 0.15 eV extrapolated to zero, and a dipole correction. Spin is collinear, with a free moment. Each site and saddle is converged to 0.03 eV/Å on DFT's own forces, and each saddle's DFT curvature along its path is negative or nearly zero, unless a doubt says otherwise. Forces had an SCF tolerance of 1e-6 eV an atom, which is looser than the default. Each energy had the default, and the program's search for lower electronic states.", "PBEsol": "Converged in the same way at its own lattice constant (+0.6%), with a cutoff of 420 eV. Its points began at r²SCAN+rVV10's, and it had no search of its own for other sites or paths.", "RPBE": "Converged in the same way at its own lattice constant (+1.9%), with a cutoff of 420 eV. Its points began at r²SCAN+rVV10's, and it had no search of its own for other sites or paths.", "search": "The learned potential PET-MAD-S v1.6.0, corrected to this case's 22 r²SCAN+rVV10 points, proposed the structures. From 7 unlike places it found 1 site and traced 3 paths between sites, and 2 exchanges with one surface atom, of which DFT followed the lowest if it came within about 0.6 eV of the hops. Every energy here is DFT's, but which sites a saddle joins, and the stability of each point in other directions, rest on that corrected potential.", "left_out": "The energies have no zero-point or thermal part, and no spin–orbit coupling. The cell is neutral, and the surface has no defects but those named."}, "known_errors": ["Against 87 measured barriers on flat faces, mostly of metals, r²SCAN+rVV10's median error is 26% (0.08 eV), more often too high than too low, which misses our mark of 20%. Between cases that share an adatom or a substrate and differ by over 0.1 eV, it has the right order in 169 of 186 pairs, with a mean error of 47% of the mean difference. The measurements have errors too, and those of different laboratories sometimes differ severalfold. On the 67 that all three have, the median errors are 25% in r²SCAN+rVV10, 26% in PBEsol and 19% in RPBE.", "Against 26 measured adsorption energies of metal atoms, nearly all on metals, r²SCAN+rVV10's median error is 26% (0.53 eV; always guessing the measured median gives 15%), and it binds too strongly in 21. That misses our mark of 10%.", "A harder search from other starts, begun on another potential, was made for 24 random cases of this sort. It changed none of 31 barriers by over 0.03 eV, and 2 more had a value in only one of the searches. Rearranged structures are only met by chance, and it met one over 0.1 eV below the usual search's lowest in 1 of those cases. In one its lowest site was 1.6 eV (20%) higher.", "In 15 random cases on flat metals, two more layers with a finer k-mesh and more vacuum changed barriers by a mean of 0.01 eV (2% of their mean size) and at most 0.03 eV, and adsorption energies by a mean of 0.04 eV (1% or less of their mean size) and at most 0.14 eV. In 1 case the larger cell gave no barrier. In one more the two cells' lowest sites were unlike structures, 2.8 eV apart.", "In 11 random cases on flat metals, a wider cell changed barriers by a mean of 0.01 eV (3% of their mean size) and at most 0.07 eV, and adsorption energies by a mean of 0.04 eV (1% of their mean size) and at most 0.11 eV. In one more the two cells' lowest sites were unlike structures, 1.1 eV apart."], "meanings": "An adsorption energy is from the clean slab and the free atom, and is negative where the atom binds. A barrier for hopping is the highest saddle on the lowest route that was found from the adatom's lowest site to a copy of it, less that site's energy. A structure counts as rearranged, and not as a site, if an atom of the slab has left its place, or if the adatom lies over 2 Å below where it would touch the slab from above (by covalent radii). In an exchange the adatom takes a surface atom's place, and that atom becomes the adatom. Its barrier also counts from the lowest site.", "doubts": ["Some of these results are doubtful; see the notes after them."], "energies_eV": {"barrier for hopping, in any other direction": {"r²SCAN+rVV10": 2.26, "PBEsol": 2.078, "RPBE": 1.857}, "barrier for exchange with a surface atom": {"r²SCAN+rVV10": 0.2, "PBEsol": 0.07, "RPBE": 0.089}, "adsorption energy": {"r²SCAN+rVV10": -5.333, "PBEsol": -6.09, "RPBE": -5.129}, "energy after an exchange, from the adatom's lowest site": {"r²SCAN+rVV10": -1.366}, "adsorption energy in the rearranged structure": {"r²SCAN+rVV10": -6.699}}, "not_found": ["The barrier for hopping in the easiest direction isn't given in r²SCAN+rVV10, PBEsol and RPBE, as r²SCAN+rVV10's lowest route shares its saddle with a downhill exchange, so the atom may be trapped on the way. That route's top lies 0.20, 0.07 and 0.09 eV above the site."], "agreement_between_methods": ["The adsorption energy spans 0.961 eV among these 3 methods, or 17% of their mean size.", "They agree on the sign of each energy that more than one of them gives."], "rates_per_second": {"about": "At 25, 100, 250 and 400 °C, for crossing one copy of that saddle from the site that its barrier counts from, by transition-state theory with no tunnelling or recrossing. Every method takes r²SCAN+rVV10's prefactors, which treat the adatom alone, on a held slab, as a quantum harmonic oscillator. The prefactors haven't been checked against measurements, and an error of 0.1 eV in a barrier changes a rate 49-fold at 25 °C and 5.6-fold at 400 °C.", "hopping, in any other direction": {"prefactor": "3.4e12, 3.4e12, 3.4e12, 3.4e12 (from vibrations of 3.2, 4.6 and 5.1 THz at the site, and 4.5 and 4.9 THz across the saddle)", "r²SCAN+rVV10": "2.1e-26, 1.0e-18, 5.7e-10, 4.1e-5", "PBEsol": "2.6e-23, 2.9e-16, 3.2e-8, 9.4e-4", "RPBE": "1.4e-19, 2.8e-13, 4.4e-6, 4.2e-2", "fastest_over_slowest": "6.5e6, 2.8e5, 7.6e3, 1.0e3"}, "exchange with a surface atom": {"prefactor": "3.4e12, 3.4e12, 3.4e12, 3.4e12 (assumed to be that for hopping in any other direction, so these rates may be tenfold off or more)", "note": "The barrier is under 3 kT from 25 °C in PBEsol, and from 100 °C in RPBE. The motion is then no longer by separate hops, and the rate is only a scale.", "r²SCAN+rVV10": "1.4e9, 6.8e9, 4.0e10, 1.1e11", "PBEsol": "2.2e11, 3.9e11, 7.2e11, 1.0e12", "RPBE": "1.1e11, 2.1e11, 4.7e11, 7.3e11", "fastest_over_slowest": "1.6e2, 57, 18, 9.4"}}, "routes_in_r²SCAN+rVV10": {"barrier for hopping, in any other direction": "The route runs across the close-packed rows. On the corrected potential the route has 1 move, of 4.0 Å, and advances by (0.0, -4.0) Å.", "barrier for exchange with a surface atom": "On the corrected potential the Al atom that is pushed out ends 5.2 Å from where the adatom was, across the close-packed rows."}, "sites_and_saddles_in_r²SCAN+rVV10": {"lowest site": {"place": "a hollow of the trough", "nearest_neighbours_A": "1 Al at 2.74, 4 Al at 2.80", "height_over_the_clean_slab's_outermost_atom_A": 1.44, "most_displaced_atom_of_the_slab": "Al, by 0.13 Å", "adatom's_Bader_charge_e": 0.58, "adatom's_Hirshfeld_moment_muB": 0.0, "change_in_the_work_function_eV": -0.49, "atoms_around_the_adatom_A": "Zr 0.00 0.00 0.00; Al 0.02 0.00 -2.74; Al -1.43 2.00 -1.32; Al -1.43 -2.00 -1.33; Al 1.47 1.99 -1.32; Al 1.47 -1.99 -1.32; Al -2.80 0.00 -2.70; Al 2.84 0.00 -2.72"}, "saddle of the hop in the easiest direction, whose barrier isn't given": {"energy_over_the_lowest_site_eV": 0.2, "nearest_neighbours_A": "2 Al at 2.71, 1 Al at 2.75, 1 Al at 2.87, 1 Al at 2.93, 1 Al at 3.00", "height_over_the_clean_slab's_outermost_atom_A": 1.07, "most_displaced_atom_of_the_slab": "Al, by 0.88 Å", "adatom's_Bader_charge_e": 0.66, "adatom's_Hirshfeld_moment_muB": 0.0, "change_in_the_work_function_eV": -0.23, "adatom's_rough_share_of_the_motion_along_the_path": 0.3, "atoms_around_the_adatom_A": "Zr 0.00 0.00 0.00; Al -0.85 -0.22 -2.56; Al 0.71 -2.41 -1.03; Al 0.70 2.56 -0.71; Al -2.15 1.63 -0.99; Al 1.92 -0.18 -2.21; Al -2.10 -1.95 -0.89; Al 3.39 1.82 -1.02"}, "saddle of the hop in another direction": {"energy_over_the_lowest_site_eV": 2.26, "nearest_neighbours_A": "2 Al at 2.60, 2 Al at 2.99", "height_over_the_clean_slab's_outermost_atom_A": 1.96, "most_displaced_atom_of_the_slab": "Al, by 0.83 Å", "adatom's_Hirshfeld_moment_muB": 1.02, "cell's_moment_muB": 1.15, "change_in_the_work_function_eV": -0.67, "adatom's_rough_share_of_the_motion_along_the_path": 0.83, "atoms_around_the_adatom_A": "Zr 0.00 0.00 0.00; Al -1.96 0.00 -1.72; Al 1.96 0.00 -1.71; Al 0.00 1.64 -2.50; Al 0.00 -1.64 -2.50; Al -1.42 3.95 -1.96; Al -1.42 -3.95 -1.96; Al 1.42 3.95 -1.96; Al 1.43 -3.95 -1.96"}, "end of the exchange": {"energy_over_the_lowest_site_eV": -1.366, "nearest_neighbours_A": "1 Al at 2.81, 1 Al at 2.82, 1 Al at 2.83, 2 Al at 2.91, 1 Al at 2.92, 1 Al at 2.93, 1 Al at 2.94", "height_over_the_clean_slab's_outermost_atom_A": 0.22, "most_displaced_atom_of_the_slab": "Al, by 3.08 Å, with its neighbours 1 Al at 2.58, 1 Al at 2.69, 1 Al at 2.74, 1 Al at 2.81, 1 Zr at 2.83 Å", "place": "in the place of the atom that it pushed out", "adatom's_Hirshfeld_moment_muB": 0.0, "change_in_the_work_function_eV": 0.07, "atoms_around_the_adatom_A": "Zr 0.00 0.00 0.00; Al -1.51 -1.72 -1.64; Al 1.52 -1.76 -1.61; Al 1.73 -1.89 1.19; Al -2.90 0.20 -0.17; Al 2.90 0.19 -0.16; Al 0.05 0.24 -2.91; Al 1.44 2.16 -1.36; Al -1.40 2.17 -1.40; Al -0.10 -3.40 -0.08; Al -2.83 0.28 -3.01; Al 2.87 0.25 -3.01"}}, "clean_surface": {"work_function_eV": {"r²SCAN+rVV10": 4.03, "PBEsol": 4.01, "RPBE": 3.91}}, "free_atom": {"moment_muB": {"r²SCAN+rVV10": 4.0, "PBEsol": 4.0, "RPBE": 2.0}, "note": "Each is that method's lowest state, while the real atom has 2 unpaired electrons (by ASE's table)."}, "notes_on_the_results": {"doubts": ["The search met a structure in which the atom has gone beneath the surface, or displaced or reacted with its atoms, and which is 1.37 eV lower in r²SCAN+rVV10. So any barriers are those of a metastable adatom. In r²SCAN+rVV10 that structure is the exchange's end."]}, "run_times": ["r²SCAN+rVV10 relaxation of a bulk metal in the DFT code (1 atoms): 7 s on 8 vCPUs (AMD EPYC).", "r²SCAN+rVV10 relaxation of a clean slab (84 atoms): 137 s on 16 vCPUs (AMD EPYC).", "search for sites and paths on the learned potential PET-MAD-S v1.6.0 (85 atoms): 311 s on 8 vCPUs (AMD EPYC).", "r²SCAN+rVV10 single points that steer the search in the DFT code, 5 runs (85 atoms): 10 to 16 s each on one H100.", "search for sites and paths on the learned potential PET-MAD-S v1.6.0, corrected to the DFT points so far, 2 runs (85 atoms): 434 to 560 s each on 8 vCPUs (AMD EPYC, Intel Xeon).", "r²SCAN+rVV10 points that settle a minimum, and its search for lower states, in the DFT code, 2 runs (85 atoms): 39 to 54 s each on one H100.", "r²SCAN+rVV10 points that settle a saddle, and its search for lower states, in the DFT code, 3 runs (85 atoms): 42 to 74 s each on one H100.", "r²SCAN+rVV10 single point of a clean slab, with the search for lower states, in the DFT code (84 atoms): 140 s on 16 vCPUs (AMD EPYC).", "r²SCAN+rVV10 states of a free atom in the DFT code (1 atoms): 291 s on 8 vCPUs (AMD EPYC).", "r²SCAN+rVV10 single points for the adatom's vibrations in the DFT code, 2 runs (85 atoms): 17 to 28 s each on one H100.", "PBEsol relaxation of a bulk metal in the DFT code (1 atoms): 5 s on 8 vCPUs (AMD EPYC).", "PBEsol relaxation of a clean slab, 2 runs (84 atoms): 12 to 55 s each on 16 vCPUs (AMD EPYC).", "PBEsol single point of a clean slab, with the search for lower states, in the DFT code (84 atoms): 99 s on 16 vCPUs (AMD EPYC).", "PBEsol states of a free atom in the DFT code (1 atoms): 100 s on 8 vCPUs (AMD EPYC).", "PBEsol points that settle a minimum, and its search for lower states, in the DFT code (85 atoms): 52 s on one H100.", "PBEsol points that settle a saddle, and its search for lower states, in the DFT code, 2 runs (85 atoms): 48 s each on one H100.", "RPBE relaxation of a bulk metal in the DFT code (1 atoms): 6 s on 8 vCPUs (AMD EPYC).", "RPBE relaxation of a clean slab, 2 runs (84 atoms): 13 to 66 s each on 16 vCPUs (AMD EPYC).", "RPBE single point of a clean slab, with the search for lower states, in the DFT code (84 atoms): 122 s on 16 vCPUs (AMD EPYC).", "RPBE states of a free atom in the DFT code (1 atoms): 22 s on 8 vCPUs (AMD EPYC).", "RPBE points that settle a minimum, and its search for lower states, in the DFT code (85 atoms): 44 s on one H100.", "RPBE points that settle a saddle, and its search for lower states, in the DFT code, 2 runs (85 atoms): 42 to 43 s each on one H100."]}